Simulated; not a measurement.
{"material": "Ir on CdS(000-1)", "family": "semiconductors under one contact", "design": {"semiconductor": "CdS", "face": "(000-1)", "contact": "Ir"}, "name": "Ir on CdS(000-1)", "semiconductor": "CdS", "semiconductor_face": "(000-1)", "contact": "Ir", "contact_structure": "fcc", "contact_space_group": "Fm-3m", "spin": "none, so any magnetic order is left out", "terminating_element": null, "segregated_element": null, "method": "Periodic cells of alternating semiconductor and contact, each with two interfaces and its own orientation of the contact, which takes the strain. The learned potential PET-MAD chose each cell's endings and arrangement. Our DFT code then relaxed all but the semiconductor's middle in r²SCAN (PAW, 480 eV). A barrier joins r²SCAN's Fermi level to the bulk's HSE06 band edges through the electrostatic potential in that middle, with spin–orbit coupling in the valence edge. It is the named face's, and the interface energy is the mean of that face's and the opposite one's. The interface energy is against the bulk semiconductor and the strained contact, whose strain energy is the learned potential's, at the chemical potentials given, which are in the middle of any range that is left free, and against the pure element for any added atoms. That with no reservoir has each cell at the potentials that favour it least, of those that the two crystals allow. A relaxation has settled once its forces are under 0.12 eV/Å and the next step promises under 0.03 eV, or once they are under 0.35 eV/Å and two steps have gained under 0.03 eV.", "check_against_measurements": {"summary": "The calculated electron barriers were compared with 84 published values, for cleanly laid metals and a few silicides on 16 semiconductors, and their difference between two semiconductors under one contact was 0.42 eV off (root mean square), or 0.38 eV without two partly finished cases. Diamond, SiC, GaN and ZnO were then set aside, as their barriers had been 0.6 to 1.2 eV off in separate checks of changing the contact, and on the other eleven it was 0.30 eV off, against 0.58 eV for predicting none, with barriers that were 0.16 eV too low on average, and nearly 0.4 eV on ZnS, ZnTe and CdTe. The difference between two contacts on one III–V crystal was worse than predicting none, and so was that between two nitrides or other such compounds on Si or Ge. On Ge, counting a later comparison, six of the seven contacts that were calculated under 0.35 eV measure 0.49 to 0.60. The ordered alloys, InAs, GaSb, AlSb, AlP, BP, BAs, BeTe, CdSe, the polar faces of CdS, compound contacts on any of these but Si and Ge, hole barriers, interface energies and the effect of changing the face are unchecked.", "properties": {"electron barrier": {"bar": "missed, with an error in a change of 0.42 eV, against a bar of 0.40 and 1.50 for predicting no change, once two partly finished cases are counted", "least_change_taken_as_resolved": "0.45 eV"}}, "failed": {"a barrier's change between two contacts on one III–V crystal": "an error in a change of 0.22 eV, against a bar of 0.40 and 0.17 for predicting no change", "a barrier's change between two nitrides or other such compounds on Si or Ge": "an error in a change of 0.36 eV, against a bar of 0.40 and 0.26 for predicting no change"}}, "notes": ["on this polar face the barrier is rough, as the potential's slope in the semiconductor's middle is followed in a straight line to the face", "every interface is clean and at 0 K; the search lets the outer 3 to 4 Å of each crystal mix, which for a reactive metal can take up most or all of the contact, as that may be only 11 Å thick", "the search is short and can miss the lowest arrangement, and the barriers have no image lowering or band bending", "the k-mesh is shifted to leave out the zone's centre, so states at a band's very edge aren't sampled; a negative barrier means that the Fermi level lies in the band, and its size is rough", "VASP supplied the band edges' small steps from the k-mesh to the true extrema, and the spin–orbit shift", "the search could add or remove outer atoms, so the element that meets the contact needn't be the one that usually ends this face"], "caution": "Some of these results are doubtful; see the notes after them.", "electron_barrier_eV": 0.46, "hole_barrier_eV": 1.7, "hse06_band_gap_eV": 2.16, "interface_energy_J_per_m2": 1.49, "interface_energy_with_no_reservoir_J_per_m2": 1.81, "values_are": "means over the cells", "cells_without_a_result": 0, "barrier_standard_error_eV": 0.34, "barrier_standard_error_is": "from these cells' scatter", "chemical_potentials_against_the_elements_eV": {"Cd": -0.81, "S": -0.81, "Ir": 0.0}, "cells": [{"contact_face": "(111)", "contact_strains_percent": [0.4, 0.4], "area_angstrom2": 45.2, "formula": "Cd20Ir42S23", "electron_barrier_eV": 0.8, "hole_barrier_eV": 1.36, "interface_energy_J_per_m2": 1.44, "rough_electron_barrier_at_the_opposite_face_eV": -0.69, "k_mesh": [4, 4, 1], "largest_force_eV_per_angstrom": 0.095, "relaxation_settled": true, "thickest_mixed_layer_angstrom": 0.0, "contact_atoms": 42, "contact_atoms_over_3.6_angstrom_from_the_semiconductors": 28, "structure_from_the_learned_potential": {"lattice_angstrom": [[6.256, 3.612, 0.0], [-6.256, 3.612, 0.0], [-5.451, 0.09, 37.747]], "species": ["Ir", "Ir", "Ir", "Ir", "Ir", "Ir", "Ir", "Ir", "Ir", "Ir", "Ir", "Ir", "Ir", "Ir", "S", "S", "S", "Cd", "Cd", "Cd", "S", "S", "S", "Cd", "Cd", "Cd", "S", "S", "S", "Cd", "Cd", "Cd", "S", "S", "S", "Cd", "Cd", "Cd", "S", "S", "S", "Cd", "Cd", "Cd", "S", "S", "S", "Cd", "Cd", "Cd", "S", "S", "S", "Cd", "Cd", "S", "S", "Ir", "Ir", "Ir", "Ir", "Ir", "Ir", "Ir", "Ir", "Ir", "Ir", "Ir", "Ir", "Ir", "Ir", "Ir", "Ir", "Ir", "Ir", "Ir", "Ir", "Ir", "Ir", "Ir", "Ir", "Ir", "Ir", "Ir", "Ir"], "cartesian_positions_angstrom": [[2.587, 3.248, -15.369], [1.694, 5.85, -15.35], [-0.104, 3.781, -15.354], [-1.888, 1.715, -15.36], [-1.021, 6.35, -15.337], [-2.793, 4.291, -15.327], [0.797, 1.196, -15.327], [2.903, 4.805, -13.19], [-1.526, 3.216, -13.189], [0.189, 5.324, -13.165], [1.051, 2.768, -13.149], [-0.701, 0.706, -13.146], [-4.24, 3.75, -12.951], [3.768, 2.243, -12.93], [2.409, 3.45, -11.443], [0.353, 6.848, -11.429], [-2.535, 4.095, -11.406], [0.022, 7.212, -8.868], [2.121, 3.625, -8.841], [-2.106, 3.654, -8.834], [-2.043, 1.236, -8.119], [0.016, 4.798, -8.094], [2.064, 1.229, -8.05], [-4.17, 4.816, -5.5], [-2.085, 1.204, -5.5], [0.0, 4.816, -5.5], [-2.085, 3.612, -4.666], [0.0, 0.0, -4.666], [2.085, 3.612, -4.666], [-2.085, 3.612, -2.112], [0.0, 0.0, -2.112], [2.085, 3.612, -2.112], [-4.17, 4.816, -1.277], [-2.085, 1.204, -1.277], [0.0, 4.816, -1.277], [-4.17, 4.816, 1.277], [-2.085, 1.204, 1.277], [0.0, 4.816, 1.277], [-2.085, 3.612, 2.112], [0.0, 0.0, 2.112], [2.085, 3.612, 2.112], [-2.085, 3.612, 4.666], [0.0, 0.0, 4.666], [2.085, 3.612, 4.666], [-4.17, 4.816, 5.5], [-2.085, 1.204, 5.5], [0.0, 4.816, 5.5], [-1.94, 1.137, 8.01], [1.975, 1.148, 8.051], [0.001, 4.915, 8.082], [2.125, 3.627, 8.811], [-2.122, 3.582, 8.828], [0.008, 7.21, 9.049], [-2.722, 3.177, 11.179], [2.632, 4.033, 11.179], [0.915, 1.759, 11.841], [-1.004, 5.464, 11.875], [-4.072, 4.352, 13.475], [3.99, 2.871, 13.482], [3.087, 5.416, 13.519], [1.301, 3.337, 13.526], [-1.384, 3.881, 13.531], [-0.505, 1.303, 13.556], [0.423, 5.917, 13.568], [-2.878, 3.353, 15.724], [4.263, 4.38, 15.735], [1.606, 4.893, 15.741], [2.498, 2.326, 15.746], [-0.215, 2.832, 15.763], [-5.546, 3.857, 15.761], [-1.085, 5.415, 15.796], [2.77, 3.864, 17.98], [-1.684, 2.307, 17.966], [-4.35, 2.851, 17.968], [5.469, 3.354, 17.942], [0.106, 4.376, 17.933], [-2.575, 4.904, 17.937], [1.001, 1.8, 17.978], [3.081, 5.41, 20.22], [-1.385, 3.859, 20.198], [-4.06, 4.386, 20.187], [-0.485, 1.289, 20.185], [0.403, 5.922, 20.164], [3.97, 2.846, 20.186], [1.287, 3.356, 20.182]]}, "structure_relaxed_in_r2scan": {"lattice_angstrom": [[6.256, 3.612, 0.0], [-6.256, 3.612, 0.0], [-5.429, 0.105, 37.688]], "species": ["Ir", "Ir", "Ir", "Ir", "Ir", "Ir", "Ir", "Ir", "Ir", "Ir", "Ir", "Ir", "Ir", "Ir", "S", "S", "S", "Cd", "Cd", "Cd", "S", "S", "S", "Cd", "Cd", "Cd", "S", "S", "S", "Cd", "Cd", "Cd", "S", "S", "S", "Cd", "Cd", "Cd", "S", "S", "S", "Cd", "Cd", "Cd", "S", "S", "S", "Cd", "Cd", "Cd", "S", "S", "S", "Cd", "Cd", "S", "S", "Ir", "Ir", "Ir", "Ir", "Ir", "Ir", "Ir", "Ir", "Ir", "Ir", "Ir", "Ir", "Ir", "Ir", "Ir", "Ir", "Ir", "Ir", "Ir", "Ir", "Ir", "Ir", "Ir", "Ir", "Ir", "Ir", "Ir", "Ir"], "cartesian_positions_angstrom": [[2.598, 3.257, -15.338], [1.691, 5.848, -15.325], [-0.103, 3.792, -15.314], [-1.88, 1.714, -15.306], [-1.006, 6.363, -15.332], [-2.802, 4.304, -15.3], [0.796, 1.21, -15.299], [2.917, 4.815, -13.156], [-1.524, 3.235, -13.163], [0.182, 5.339, -13.164], [1.075, 2.785, -13.124], [-0.696, 0.715, -13.113], [-4.24, 3.765, -12.888], [3.757, 2.244, -12.893], [2.419, 3.469, -11.401], [0.343, 6.823, -11.401], [-2.526, 4.096, -11.366], [0.027, 7.23, -8.858], [2.114, 3.624, -8.83], [-2.096, 3.644, -8.81], [-2.052, 1.228, -8.082], [0.016, 4.817, -8.069], [2.078, 1.228, -8.025], [-4.17, 4.816, -5.5], [-2.085, 1.204, -5.5], [0.0, 4.816, -5.5], [-2.085, 3.612, -4.666], [0.0, 0.0, -4.666], [2.085, 3.612, -4.666], [-2.085, 3.612, -2.112], [0.0, 0.0, -2.112], [2.085, 3.612, -2.112], [-4.17, 4.816, -1.277], [-2.085, 1.204, -1.277], [0.0, 4.816, -1.277], [-4.17, 4.816, 1.277], [-2.085, 1.204, 1.277], [0.0, 4.816, 1.277], [-2.085, 3.612, 2.112], [0.0, 0.0, 2.112], [2.085, 3.612, 2.112], [-2.085, 3.612, 4.666], [0.0, 0.0, 4.666], [2.085, 3.612, 4.666], [-4.17, 4.816, 5.5], [-2.085, 1.204, 5.5], [0.0, 4.816, 5.5], [-1.957, 1.152, 8.02], [1.98, 1.153, 8.058], [0.007, 4.905, 8.104], [2.142, 3.614, 8.819], [-2.122, 3.593, 8.823], [-0.001, 7.214, 9.022], [-2.702, 3.162, 11.2], [2.675, 4.006, 11.21], [0.924, 1.766, 11.863], [-0.997, 5.468, 11.848], [-4.095, 4.364, 13.534], [4.007, 2.861, 13.505], [3.091, 5.422, 13.544], [1.294, 3.341, 13.555], [-1.387, 3.903, 13.538], [-0.507, 1.303, 13.577], [0.422, 5.912, 13.558], [-2.862, 3.359, 15.731], [4.281, 4.4, 15.746], [1.63, 4.904, 15.754], [2.52, 2.331, 15.744], [-0.19, 2.856, 15.765], [-5.543, 3.877, 15.765], [-1.072, 5.427, 15.783], [2.785, 3.876, 17.968], [-1.662, 2.325, 17.966], [-4.348, 2.854, 17.966], [5.491, 3.362, 17.954], [0.118, 4.384, 17.948], [-2.552, 4.914, 17.943], [1.014, 1.81, 17.963], [3.104, 5.422, 20.19], [-1.366, 3.882, 20.167], [-4.047, 4.396, 20.164], [-0.467, 1.297, 20.178], [0.425, 5.942, 20.162], [3.991, 2.851, 20.176], [1.315, 3.368, 20.171]]}}, {"contact_face": "(111)", "contact_strains_percent": [2.3, 2.3], "area_angstrom2": 60.2, "formula": "Cd28Ir54S30", "electron_barrier_eV": 0.12, "hole_barrier_eV": 2.04, "interface_energy_J_per_m2": 1.53, "rough_electron_barrier_at_the_opposite_face_eV": -0.42, "k_mesh": [4, 4, 1], "largest_force_eV_per_angstrom": 0.081, "relaxation_settled": true, "thickest_mixed_layer_angstrom": 0.0, "contact_atoms": 54, "contact_atoms_over_3.6_angstrom_from_the_semiconductors": 36, "structure_from_the_learned_potential": {"lattice_angstrom": [[8.341, 0.0, 0.0], [4.17, 7.223, 0.0], [-4.858, -2.403, 37.704]], "species": ["Ir", "Ir", "Ir", "Ir", "Ir", "Ir", "Ir", "Ir", "Ir", "Ir", "Ir", "Ir", "Ir", "Ir", "Ir", "Ir", "Ir", "Ir", "S", "S", "S", "S", "Cd", "Cd", "Cd", "Cd", "S", "S", "S", "S", "Cd", "Cd", "Cd", "Cd", "S", "S", "S", "S", "Cd", "Cd", "Cd", "Cd", "S", "S", "S", "S", "Cd", "Cd", "Cd", "Cd", "S", "S", "S", "S", "Cd", "Cd", "Cd", "Cd", "S", "S", "S", "S", "Cd", "Cd", "Cd", "Cd", "S", "S", "S", "S", "Cd", "Cd", "Cd", "Cd", "S", "S", "Ir", "Ir", "Ir", "Ir", "Ir", "Ir", "Ir", "Ir", "Ir", "Ir", "Ir", "Ir", "Ir", "Ir", "Ir", "Ir", "Ir", "Ir", "Ir", "Ir", "Ir", "Ir", "Ir", "Ir", "Ir", "Ir", "Ir", "Ir", "Ir", "Ir", "Ir", "Ir", "Ir", "Ir", "Ir", "Ir"], "cartesian_positions_angstrom": [[2.1, 3.622, -15.343], [6.272, 6.035, -15.353], [6.271, 1.222, -15.281], [4.886, 3.617, -15.266], [7.656, 3.617, -15.269], [9.055, 6.043, -15.261], [3.502, 1.219, -15.262], [11.826, 6.042, -15.262], [9.04, 1.219, -15.267], [6.273, 4.517, -13.158], [7.582, 6.79, -13.156], [4.959, 6.793, -13.157], [9.051, 4.427, -13.117], [3.496, 4.431, -13.116], [2.098, 2.014, -13.104], [7.723, 2.059, -12.904], [4.815, 2.057, -12.905], [10.44, 6.762, -12.902], [2.103, 3.629, -11.469], [6.27, 3.11, -11.411], [7.911, 0.272, -11.412], [4.631, 0.272, -11.412], [10.435, 3.62, -8.865], [4.198, 0.022, -8.845], [8.333, 0.018, -8.848], [6.266, 3.602, -8.844], [8.342, 4.832, -8.11], [2.095, 1.201, -8.11], [4.19, 4.83, -8.11], [6.267, 1.214, -8.022], [6.256, 1.204, -5.5], [8.341, 4.816, -5.5], [2.085, 1.204, -5.5], [4.17, 4.816, -5.5], [0.0, 0.0, -4.666], [10.426, 3.612, -4.666], [8.341, 7.223, -4.666], [6.256, 3.612, -4.666], [0.0, 0.0, -2.112], [10.426, 3.612, -2.112], [8.341, 7.223, -2.112], [6.256, 3.612, -2.112], [6.256, 1.204, -1.277], [8.341, 4.816, -1.277], [2.085, 1.204, -1.277], [4.17, 4.816, -1.277], [6.256, 1.204, 1.277], [8.341, 4.816, 1.277], [2.085, 1.204, 1.277], [4.17, 4.816, 1.277], [0.0, 0.0, 2.112], [10.426, 3.612, 2.112], [8.341, 7.223, 2.112], [6.256, 3.612, 2.112], [0.0, 0.0, 4.666], [10.426, 3.612, 4.666], [8.341, 7.223, 4.666], [6.256, 3.612, 4.666], [6.256, 1.204, 5.5], [8.341, 4.816, 5.5], [2.085, 1.204, 5.5], [4.17, 4.816, 5.5], [4.21, 4.858, 7.983], [8.343, 4.753, 8.006], [2.134, 1.226, 8.068], [6.167, 1.159, 8.072], [8.338, 0.042, 8.847], [2.147, 3.666, 8.88], [6.232, 3.596, 8.904], [8.298, 7.12, 8.972], [2.55, 4.409, 11.272], [4.209, 6.832, 11.293], [5.916, 4.232, 11.311], [8.236, 6.096, 11.316], [1.344, 2.012, 11.952], [5.627, 1.255, 11.98], [4.188, 5.212, 13.525], [7.002, 5.24, 13.628], [9.733, 5.237, 13.627], [1.45, 0.402, 13.635], [6.991, 0.419, 13.624], [2.799, 2.817, 13.64], [4.204, 0.446, 13.636], [8.369, 2.855, 13.646], [5.603, 2.832, 13.649], [5.571, 6.012, 15.776], [4.197, 3.638, 15.797], [11.162, 6.022, 15.784], [6.958, 3.643, 15.823], [8.357, 6.044, 15.819], [8.354, 1.209, 15.826], [2.823, 1.199, 15.844], [9.751, 3.652, 15.842], [5.588, 1.226, 15.886], [8.357, 4.439, 18.019], [6.976, 2.026, 17.989], [9.767, 6.834, 17.988], [5.574, 4.436, 18.064], [4.197, 2.031, 17.995], [6.959, 6.827, 17.993], [2.811, 4.433, 18.019], [1.412, 2.02, 18.022], [4.201, 6.83, 17.985], [6.969, 5.243, 20.243], [5.586, 2.833, 20.256], [4.187, 0.414, 20.24], [4.197, 5.246, 20.244], [2.816, 2.822, 20.185], [1.411, 0.412, 20.231], [9.756, 5.252, 20.189], [8.352, 2.823, 20.187], [6.982, 0.417, 20.25]]}, "structure_relaxed_in_r2scan": {"lattice_angstrom": [[8.341, 0.0, 0.0], [4.17, 7.223, 0.0], [-4.845, -2.396, 37.69]], "species": ["Ir", "Ir", "Ir", "Ir", "Ir", "Ir", "Ir", "Ir", "Ir", "Ir", "Ir", "Ir", "Ir", "Ir", "Ir", "Ir", "Ir", "Ir", "S", "S", "S", "S", "Cd", "Cd", "Cd", "Cd", "S", "S", "S", "S", "Cd", "Cd", "Cd", "Cd", "S", "S", "S", "S", "Cd", "Cd", "Cd", "Cd", "S", "S", "S", "S", "Cd", "Cd", "Cd", "Cd", "S", "S", "S", "S", "Cd", "Cd", "Cd", "Cd", "S", "S", "S", "S", "Cd", "Cd", "Cd", "Cd", "S", "S", "S", "S", "Cd", "Cd", "Cd", "Cd", "S", "S", "Ir", "Ir", "Ir", "Ir", "Ir", "Ir", "Ir", "Ir", "Ir", "Ir", "Ir", "Ir", "Ir", "Ir", "Ir", "Ir", "Ir", "Ir", "Ir", "Ir", "Ir", "Ir", "Ir", "Ir", "Ir", "Ir", "Ir", "Ir", "Ir", "Ir", "Ir", "Ir", "Ir", "Ir", "Ir", "Ir"], "cartesian_positions_angstrom": [[2.105, 3.625, -15.34], [6.269, 6.035, -15.314], [6.272, 1.22, -15.274], [4.868, 3.604, -15.265], [7.662, 3.61, -15.27], [9.062, 6.033, -15.256], [3.5, 1.226, -15.26], [11.809, 6.035, -15.257], [9.033, 1.227, -15.268], [6.269, 4.522, -13.139], [7.577, 6.784, -13.136], [4.967, 6.787, -13.141], [9.073, 4.418, -13.111], [3.465, 4.417, -13.105], [2.099, 2.041, -13.103], [7.719, 2.058, -12.937], [4.827, 2.071, -12.941], [10.445, 6.767, -12.939], [2.096, 3.62, -11.404], [6.279, 3.109, -11.416], [7.907, 0.281, -11.422], [4.644, 0.287, -11.425], [10.445, 3.618, -8.846], [4.198, 0.016, -8.875], [8.336, 0.021, -8.866], [6.273, 3.601, -8.858], [8.344, 4.832, -8.078], [2.098, 1.194, -8.078], [4.199, 4.834, -8.079], [6.264, 1.21, -8.01], [6.256, 1.204, -5.5], [8.341, 4.816, -5.5], [2.085, 1.204, -5.5], [4.17, 4.816, -5.5], [0.0, 0.0, -4.666], [10.426, 3.612, -4.666], [8.341, 7.223, -4.666], [6.256, 3.612, -4.666], [0.0, 0.0, -2.112], [10.426, 3.612, -2.112], [8.341, 7.223, -2.112], [6.256, 3.612, -2.112], [6.256, 1.204, -1.277], [8.341, 4.816, -1.277], [2.085, 1.204, -1.277], [4.17, 4.816, -1.277], [6.256, 1.204, 1.277], [8.341, 4.816, 1.277], [2.085, 1.204, 1.277], [4.17, 4.816, 1.277], [0.0, 0.0, 2.112], [10.426, 3.612, 2.112], [8.341, 7.223, 2.112], [6.256, 3.612, 2.112], [0.0, 0.0, 4.666], [10.426, 3.612, 4.666], [8.341, 7.223, 4.666], [6.256, 3.612, 4.666], [6.256, 1.204, 5.5], [8.341, 4.816, 5.5], [2.085, 1.204, 5.5], [4.17, 4.816, 5.5], [4.209, 4.869, 8.0], [8.34, 4.75, 8.026], [2.125, 1.237, 8.101], [6.155, 1.161, 8.11], [8.334, 0.048, 8.853], [2.153, 3.675, 8.87], [6.227, 3.602, 8.89], [8.287, 7.115, 8.956], [2.592, 4.424, 11.302], [4.213, 6.823, 11.325], [5.905, 4.252, 11.327], [8.262, 6.072, 11.336], [1.36, 2.024, 11.964], [5.609, 1.257, 11.968], [4.183, 5.208, 13.577], [6.989, 5.232, 13.638], [9.726, 5.232, 13.648], [1.424, 0.418, 13.641], [6.957, 0.4, 13.618], [2.774, 2.821, 13.666], [4.206, 0.441, 13.641], [8.362, 2.843, 13.664], [5.586, 2.823, 13.641], [5.588, 6.024, 15.787], [4.2, 3.651, 15.804], [11.165, 6.024, 15.795], [6.97, 3.65, 15.82], [8.358, 6.047, 15.824], [8.359, 1.205, 15.833], [2.816, 1.205, 15.846], [9.756, 3.641, 15.842], [5.598, 1.221, 15.886], [8.364, 4.439, 18.019], [6.982, 2.027, 18.01], [9.768, 6.844, 18.011], [5.578, 4.44, 18.041], [4.204, 2.032, 18.014], [6.975, 6.846, 18.003], [2.812, 4.432, 18.03], [1.413, 2.015, 18.026], [4.196, 6.836, 17.995], [6.98, 5.246, 20.23], [5.595, 2.854, 20.238], [4.189, 0.413, 20.233], [4.202, 5.244, 20.239], [2.817, 2.836, 20.192], [1.425, 0.416, 20.23], [9.77, 5.243, 20.197], [8.361, 2.826, 20.199], [6.998, 0.411, 20.235]]}}], "notes_on_the_results": {"notes": ["in cell 1 the two interfaces together are rich in the semiconductor's anions, as the search could choose among a face's endings and add atoms; a real contact with fewer to draw on could have another barrier", "at electron barriers under 0.18 eV the Fermi level is inside r²SCAN's own conduction band, whose electrons may hold the barrier up", "the search could add or remove atoms at the chemical potentials given, as if from a reservoir, and the interface energy includes what that gained; had the two crystals been their only source, with pure elements left over, the same cells would give 1.81 J/m², or less if those elements reacted in turn", "the calculated gap is 0.2 to 0.4 eV narrower than the measured one"]}, "run_times": ["structure search with the learned potential PET-MAD, 2 runs (85 to 112 atoms): 704 to 797 s each on 16 vCPUs (AMD EPYC).", "r²SCAN relaxation in our DFT code, 2 runs (85 to 112 atoms): 93 to 166 s each on 16 vCPUs (AMD EPYC).", "r²SCAN single point in our DFT code (85 atoms): 255 s on 16 vCPUs (AMD EPYC).", "r²SCAN single point in our DFT code (112 atoms): 231 s on 16 vCPUs (AMD EPYC)."]}